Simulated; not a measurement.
{"formula": "Ba2Au2Ga", "space_group": "C2/m", "property": "orbital make-up of the electronic states", "method": {"name": "r²SCAN, with Löwdin's projections of the states", "program": "our DFT code", "known_error": "In our tests on 61 crystals, our DFT code and VASP agreed within 0.05 eV on a centre and 1 point on a share nine times in ten, but another choice of orbitals often changes a share by 10 to 60% of itself, and typically moves a centre by 0.1 eV, or by 0.3 for an early metal's d and 0.7 for a metal's p."}, "notes": ["Our DFT code projects the states on free atoms' orbitals, made orthogonal by Löwdin's method, and our own script averages over energy, so counts and shares are approximate.", "A shell's centre is the mean energy of the middle 80% of its filled states, over all its element's atoms, and its marks are the means around their 10% and 90% points. Its count includes its share of the bonds, so a formally empty shell has one too.", "Energies are from the Fermi level, and states are counted down to −12 eV, or −17 for Ba 5p, Ga 4s and Ga 4p. A shell may have gaps between its marks, so its centre is a mean and needn't be a level. Weight in a distant band can pull a mark far out, and the centre too.", "Densities of states are of both spins, and are converged to about 5%, except beside narrow peaks and in dips. Those at the Fermi level are averaged over about 0.1 eV, so beside a steep edge they take in its tail.", "The rest of the states lies in shells that aren't named, such as most elements' outer s, or in no orbital, as between the atoms. Most metals' empty p shells aren't projected on, so their neighbours' counts and shares take in part of that weight.", "The empty d shell of Ba is projected on for the shares, and not for the counts.", "The d shell of Ba is wide enough to take in part of the neighbours' states, so its weight at the Fermi level can be too high.", "These states are calculated without spin–orbit coupling, which would split Au 5d and Ba 5p."], "values": {"filled_shells": {"Ba 5p": {"electrons_per_atom": 6.0, "centre_eV": -14.03, "lower_mark_eV": -14.4, "upper_mark_eV": -13.8}, "Au 5d": {"electrons_per_atom": 9.8, "centre_eV": -4.56, "lower_mark_eV": -5.2, "upper_mark_eV": -4.0}, "Ga 4s": {"electrons_per_atom": 1.6, "centre_eV": -6.0, "lower_mark_eV": -7.7, "upper_mark_eV": -1.9}, "Ga 4p": {"electrons_per_atom": 2.8, "centre_eV": -2.07, "lower_mark_eV": -6.5, "upper_mark_eV": -0.1}}, "states_at_the_fermi_level_per_eV_per_atom": 0.61, "mean_states_per_eV_per_atom_in_ranges_from_the_fermi_level": {"−1.5 to 0 eV": 0.44, "−0.3 to 0 eV": 0.76, "0 to 0.3 eV": 0.65, "0 to 1.5 eV": 0.77}, "shares_at_the_fermi_level_percent": {"Ba 5d": 39, "Ga 4p": 39, "Au 5d": 4, "Ga 4s": 1, "the rest": 16}, "states_at_the_fermi_level_per_eV_per_atom_of_its_element": {"Ba 5d": 0.6, "Au 5d": 0.069, "Ga 4s": 0.035, "Ga 4p": 1.19}}, "structure": {"cell": {"a": 12.284, "b": 4.564, "c": 12.257, "beta": 115.64}, "sites": [["Ba", "4i", 0.0923, 0, 0.3999], ["Ba", "4i", 0.3007, 0, 0.8601], ["Au", "4i", 0.0379, 0, 0.904], ["Au", "4i", 0.3705, 0, 0.3667], ["Ga", "4i", 0.4344, 0, 0.1784]], "relaxed_in": "r²SCAN", "starting_structure": "a calculated one from the Alexandria database"}, "ground_state": {"method": "r²SCAN", "program": "our DFT code", "energy_above_hull_meV_per_atom": 69, "magnetic_order": "none"}, "notes_on_the_results": {"notes": ["Within 1.5 eV of the Fermi level the density of states, per eV and atom and averaged over about 0.1 eV, is highest (0.97) at +0.75 eV. Within 1.5 eV of the Fermi level it is lowest (0.11) at −1.35 eV."]}, "run_times": {"this_property": ["Our DFT code, r²SCAN single point with density of states, 2 runs (10 atoms, 9×9×9 k-mesh, 16×16×16 k-mesh for the density of states): 2.1 to 4.4 min each on 16 vCPUs (AMD EPYC).", "Of these, the runs added for the analysis of the shells (methods run: r²SCAN) used 33 vCPU-minutes.", "Of these, the runs added for the analysis of the Fermi level (methods run: r²SCAN) used 70 vCPU-minutes.", "A calculation may also rest on runs that weren't added for it."]}}